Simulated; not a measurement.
{"formula": "Mg3Te4O11", "space_group": "P-1", "property": "spin–orbit splittings at the band edges", "method": {"name": "r²SCAN with spin–orbit coupling", "program": "dft", "known_error": "In our tests on 11 semiconductors with no atom heavier than tellurium, r²SCAN's split-off energies were typically 5% under the measured ones (in Carrier and Wei, arXiv:cond-mat/0403409), while its gaps are usually too narrow, and its spin splittings have had only one test against measurement (Sakano et al., arXiv:1205.3005)."}, "notes": ["The bands, and so the gap, were made self-consistent with spin–orbit coupling, with no atom moved.", "The crystal has an inversion, which with time reversal keeps every level twofold, so no band's spins are split.", "Coordinates of k are in the reciprocal axes of the conventional cell.", "The remaining notes are on the crystal's structure and ground state.", "The gap in r²SCAN is typically 20 to 30% too narrow, by our tests."], "structure": {"cell": {"a": 8.2, "b": 8.46, "c": 8.955, "alpha": 63.66, "beta": 69.16, "gamma": 71.38}, "sites": [["Mg", "2i", 0.0365, 0.2979, 0.3393], ["Mg", "2i", 0.4205, 0.5315, 0.3548], ["Mg", "2i", 0.4589, 0.1542, 0.0904], ["Te", "2i", 0.1693, 0.8738, 0.2304], ["Te", "2i", 0.1958, 0.5853, 0.9466], ["Te", "2i", 0.2477, 0.22, 0.7577], ["Te", "2i", 0.3062, 0.9409, 0.5506], ["O", "2i", 0.0836, 0.8756, 0.6657], ["O", "2i", 0.1067, 0.4941, 0.8346], ["O", "2i", 0.1608, 0.6712, 0.4409], ["O", "2i", 0.2119, 0.1895, 0.4873], ["O", "2i", 0.2582, 0.366, 0.1208], ["O", "2i", 0.2856, 0.9906, 0.2898], ["O", "2i", 0.338, 0.1101, 0.9524], ["O", "2i", 0.3506, 0.9763, 0.7484], ["O", "2i", 0.3661, 0.7301, 0.1306], ["O", "2i", 0.4098, 0.6143, 0.7773], ["O", "2i", 0.4263, 0.3483, 0.5992]], "relaxed_in": "r²SCAN", "starting_structure": "a calculated one from the Alexandria database"}, "values": {"r²SCAN_gap_without_the_coupling_eV": 3.39, "r²SCAN_gap_with_the_coupling_eV": 3.37, "valence_top_at": "near k = (0.04, 0.12, 0.54)", "conduction_bottom_at": "near k = (0.25, 0.02, 0.21)", "valence_spin_splitting_meV": 0, "valence_spin_splitting_coefficient_α_eV_Å": 0, "conduction_spin_splitting_meV": 0, "conduction_spin_splitting_coefficient_α_eV_Å": 0}, "ground_state": {"method": "r²SCAN", "program": "dft", "energy_above_hull_meV_per_atom": 71, "magnetic_order": "none"}, "notes_on_the_results": {"notes": ["Without the coupling, neither edge is a threefold level that lies clear of the other bands, so no split-off energy is given."]}, "run_times": {"this_property": ["r²SCAN+SOC single point with band energies (36 atoms, 3×3×3 k-mesh, with a search for the band edges over many further k-points): 80 s on 16 vCPUs (Intel Xeon)."]}}